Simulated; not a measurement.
{"title": "A matched pair for the selective deposition of Mo: MoOF₄, with aniline as the inhibitor, on Mo(110) and on Si₃N₄", "precursor": "MoOF₄ [tetrafluorooxomolybdenum]", "inhibitor": "aniline", "co-reactant": "H₂ [hydrogen]", "series": ["Selective deposition: each precursor, after aniline, on two surfaces. The first is bare Mo(110), and the second is amorphous Si₃N₄ with 4.3 NH₂ and 4.3 NH per nm²", "Selective deposition: MoOF₄ [tetrafluorooxomolybdenum], after each inhibitor, on two surfaces. The first is bare Mo(110), and the second is amorphous Si₃N₄ with 4.3 NH₂ and 4.3 NH per nm²"], "method": "Plane-wave PAW DFT, on periodic slabs. Learned potentials quenched any glass and proposed the poses and paths, and r²SCAN+rVV10 refined the lowest, so it gives the structures, bond lengths and charges. The other functionals' energies are single points on those structures, with hybrids only where the slab has a gap. A lower pose or path may exist, and only a few sorts of first reaction were searched. On a layer those were up to three sorts at what is left of the surface, and one attack on the inhibitor.", "known_errors": "Such calculations failed our test of whether they predict a measured selectivity. A kinetic rule, which we fixed beforehand, turned their energies into a call of growth on one surface, on the other, or with no selectivity. It was right for 22 of 50 published cases (44%), where always saying “no selectivity” is right for 25. Of the 25 selective cases it got 6 and had 3 backwards, and it called 9 of the other 25 selective. Where all the functionals agreed it was right for 19 of 38. On 24 further cases it got 11, as does that same guess. This tests the slabs, the energies and that rule together, and says nothing of any one energy's accuracy. The simpler comparisons of rates that are given here weren't tested themselves, and neither they nor the methods' agreement should be read as a forecast of whether or where a film grows. Each surface is one small, ideal patch, which is taken to stay as it is. A rate is that of the most reactive site that was found, however scarce, so a face with few such sites can seem as reactive as one with many. Steps, grain boundaries, dirt, later reactions, the precursor's decomposition in the gas and the growth of nuclei are left out, so a ratio of first steps' rates isn't a film's selectivity. This method's transition states missed our check against measurements: r²SCAN+rVV10 put 18 of 19, mostly of small molecules on silicon and metals, lower against the gas than experiments do, and was off by 0.38 eV on average (76% of their mean size, or 3.7 decades in a rate at 250 °C), and rev-vdW-DF2 by 0.30 eV (59%). A second check judged r²SCAN+rVV10's mean errors by pass marks that we fixed beforehand. Its measurements are mostly of small molecules, and its desorptions mostly of weakly bound ones, near 200 K. The 55 free-energy barriers to desorption from metals were 22% off, mostly too high, which passes, but is no better than guessing one value for all (rev-vdW-DF2 was 30% off, mostly too low, and misses). Without Au and Ag r²SCAN+rVV10's error is 32%, which would miss. The 31 on bare oxides and graphite were 18% off, which passes (rev-vdW-DF2 was 29% off, and misses). The 20 prefactors of desorption were 1.5 decades off, mostly too high, which only just passes, but is no better than guessing one value for all. The 16 free-energy barriers to a first reaction on metals were 26% off, mostly too low, which misses (rev-vdW-DF2 was 26% off, mostly too low, and misses). The 14 free-energy barriers to a layer's decomposition on metals were 51% off, mostly too high, which misses, and is no better than guessing one value for all (rev-vdW-DF2 was 50% off, and misses). The worst was four times too high, in a perfect layer that left its fragments no free site, and 3 more layers gave no value. The 10 chances that a precursor reacts at a collision were 4.2 decades off, too high in 8, which misses, and is no better than guessing one value for all (rev-vdW-DF2 was 4.0 decades off, too high in 8, and misses). About half of those references are our estimates from the dose that saturates a face, whereas the calculation is for its best site. The 12 chances that H₂ or CH₄ reacts at a collision with a metal were 1.6 decades off, too high in 12, which passes (rev-vdW-DF2 was 1.0 decades off, too high in 10, and passes). The 43 full layers' densities were 27% off, which misses. On metals the outcome was right for 42 of 43 molecules that react on heating, and 18 of 27 that leave whole, which misses. Another 5 of its slowest cases hadn't ended. No rate was checked for a precursor of Mo, Ru or Hf, on a native oxide, or for any precursor on a layer. The Si₃N₄ slab isn't in its lowest form. The values here count from the slab as it was prepared, unless they say otherwise.", "definitions": "Energies are electronic ones, in eV, with no zero-point term. A binding energy, a top and a reaction energy count from the surface and the molecule apart, and are negative where they lie lower. A reaction's top is its highest saddle, or what stands in for one, and its products may lie higher still. Its barrier is that top above the whole molecule's bound state, as it's given. No barrier was searched between that state and the gas or a path's start, so the desorption barrier is taken as the binding's size. A reaction's values are those of the site where its path was followed, and its product may lie lower at another. A table of the fastest reaction's rates takes each method's own fastest at each temperature. But on a layer each reaction's way in from the gas was followed too, and gives the top where it's the harder step. A layer's loss counts from the intact layer, with any co-reactant apart. It's that of one of the better-held molecules, so a weaker one may go sooner, and the last ones later. A method that has no value for it is given r²SCAN+rVV10's in the fates. Those and the uptakes are a freshly dosed layer's, before any co-reactant. A star marks what is bound to the surface, and ·H a molecule or ligand that has taken up a hydrogen.", "rates": {"about": "Rates are by transition-state theory, from each named method's energies on r²SCAN+rVV10's structures, with a value for each temperature. The spread is the range of the methods' logarithms. rev-vdW-DF2 and optB88-vdW are close kin, so their agreement shows little. Gases are ideal, with their translation, rigid rotation, symmetry number and spin. Calculated vibrations are r²SCAN+rVV10's harmonic ones, of the whole molecule and of the surface's light atoms that it engages. A small imaginary one counts as real, and any under 50 cm⁻¹ is raised to that. Vibrations from the clean face are r²SCAN+rVV10's harmonic ones for the same sort of state without the inhibitor, so they leave out any entropy that crowding takes. Estimated vibrations come from a rule of ours, which turns a gas's rigid motions into soft vibrations and is fitted to calculated ones, so their prefactors are only typical ones. On 919 calculated states, most of them outside that fit, it misses the free energy's thermal part by 12% on average (about 13-fold in a rate at 280 °C), and by far more with bulky ligands, so it's shifted to match a like calculated state where there is one. Every site is taken to cover 0.2 nm², to match the calculated one, to ignore its neighbours and to trap each molecule that strikes it while it's empty. Desorption follows from that by detailed balance. “At once” marks a constant over kT/h, about 10¹³ s⁻¹, where this theory fails and no spread is given. A reaction's rate is how fast an unreacted site is converted for good, if that were its only reaction. A product can fall back until its by-product leaves, or until a further step uses it up, which is assumed to take a second. Only the time that a site spends unreacted is counted, so a rate can exceed that step's. A layer's group that leaves as a molecule counts as lost only once it's in the gas. An H atom that splits off an arriving molecule on a metal is assumed not to return. The rate includes the wait for a molecule, so it can't exceed the collisions, and methods that all reach that limit may still differ on the barrier. Tunnelling, other conformers and a weakly bound molecule's free gliding are left out, so the spread isn't the whole error. These are single steps on an ideal face, and not rates of growth.", "celsius": [250, 400, 550], "pressures_Pa": {"precursor": 10, "inhibitor": 100, "co-reactant": 100}}, "surfaces": {"Mo(110)": {"is": "bare Mo(110)", "work_function_eV": {"r²SCAN+rVV10": 4.74}}, "Si₃N₄": {"is": "amorphous Si₃N₄ with 4.3 NH₂ and 4.3 NH per nm²", "note": "This is one patch of 1.2 nm² of one glass, whose sites differ from each other and from other patches'. Its top has tetrahedra that share an edge, which may be unusually reactive.", "slab's_band_edges_from_the_vacuum_eV": {"r²SCAN+rVV10": {"highest_filled": -4.53, "lowest_empty": -0.76}, "HSE06-D3(BJ)": {"highest_filled": -5.15, "lowest_empty": -0.75}}}}, "precursor_on_the_clean_surfaces": {"Mo(110)": {"whole_molecule": "No adsorbed state in which it stays whole is given.", "fastest_reaction_by_r²SCAN+rVV10_at_400_C": {"equation": "MoOF₄ → MoOF₃* + F*", "doubts": ["Some of these results are doubtful; see the notes after them."], "sort": "scission of its Mo–F bond", "bader_charge_of_the_gas's_atoms_at_its_end_e": -2.09, "reaction_energy_eV": {"r²SCAN+rVV10": -4.78, "rev-vdW-DF2": -4.22, "optB88-vdW": -4.32, "spread": "0.56 eV (12%)"}, "vibrations": "calculated", "notes_on_the_results": {"doubts": ["No barrier was found on the path to its product, so its rate is an upper limit.", "Its reaction energy is that of a lower form of the product, to which no way was calculated."]}}, "other_reactions": [{"equation": "MoOF₄ → MoF₄* + O*", "doubts": ["Some of these results are doubtful; see the notes after them."], "r²SCAN+rVV10": {"reaction_energy_eV": -5.01}, "notes_on_the_results": {"doubts": ["Another proposed path, which might be lower, came to nothing in DFT.", "One of its bonds parts where no saddle was located, so its saddle is that of another stage."]}}], "notes_on_the_results": {"doubts": ["No bound state of the whole molecule was found, as the poses that DFT relaxed reacted."]}}, "Si₃N₄": {"cell": "1.16 nm², 105 atoms before the gas, 1×1 k-points and 570 eV", "doubts": ["Some of these results are doubtful; see the notes after them."], "whole_molecule": {"held_by": "1 bond between its Mo and the face's N and 1 hydrogen bond between its F and the face's H", "shortest_distances_Å": {"its Mo to the face's N": 2.41, "its F to the face's H": 2.14}, "bader_charge_of_the_bound_molecule_e": -0.18, "binding_energy_eV": {"r²SCAN+rVV10": -1.54, "rev-vdW-DF2": -1.34, "optB88-vdW": -1.53, "HSE06-D3(BJ)": -1.61, "spread": "0.27 eV (18%)"}, "vibrations": "calculated", "desorption": {"log10_prefactor_per_second_at_400_C": 16.9, "log10_rate_constant_per_second": {"r²SCAN+rVV10": [3.4, 6.4, 8.3], "rev-vdW-DF2": [5.3, 7.9, 9.5], "optB88-vdW": [3.5, 6.5, 8.4], "HSE06-D3(BJ)": [2.7, 5.9, 7.9], "spread": [2.6, 2.0, 1.6]}}}, "fastest_reaction_by_r²SCAN+rVV10_at_400_C": {"equation": "N–H* + MoOF₄ → N–MoOF₃* + HF", "sort": "exchange of its F with the face's N–H", "lengths_at_its_top_Å": {"N–H, parting": 4.7, "Mo–F, parting": 4.32, "Mo–N, forming": 1.88}, "reaction_energy_with_the_by_product_in_the_gas_eV": {"r²SCAN+rVV10": -0.35, "rev-vdW-DF2": -0.32, "optB88-vdW": -0.43, "HSE06-D3(BJ)": -0.65, "spread": "0.33 eV (94%)"}, "the_same_with_the_product_settled_to_a_lower_form_which_the_rates_do_not_use_eV": {"r²SCAN+rVV10": -0.56, "rev-vdW-DF2": -0.5, "optB88-vdW": -0.59, "HSE06-D3(BJ)": -0.81, "spread": "0.31 eV (55%)"}, "desorption_barrier_of_the_by_product_eV": {"r²SCAN+rVV10": 0.57, "rev-vdW-DF2": 0.54, "optB88-vdW": 0.57, "HSE06-D3(BJ)": 0.54, "spread": "0.03 eV (5%)"}, "vibrations": "calculated and estimated", "log10_prefactor_per_second_at_400_C": 14.2}, "other_reactions": [{"equation": "MoOF₄ → MoOF₃* + F*, opening one of the face's Si–N bonds", "r²SCAN+rVV10": {"reaction_energy_eV": -1.67}, "notes_on_the_results": {"doubts": ["At 400 °C its product mostly falls back."]}}, {"equation": "MoOF₄ → MoOF₃* + F*", "r²SCAN+rVV10": {"reaction_energy_eV": -2.1}, "notes_on_the_results": {"doubts": ["Bonds other than its own changed too, and the energies include that."]}}, {"equation": "N–H* + MoOF₄ → N–MoF₄(OH)*", "doubts": ["Some of these results are doubtful; see the notes after them."], "r²SCAN+rVV10": {"reaction_energy_eV": -0.33}, "notes_on_the_results": {"doubts": ["At 400 °C its product mostly falls back.", "Its saddle is very loose, or another motion's."]}}], "notes_on_the_results": {"doubts": ["In r²SCAN+rVV10 the bound molecule closes the slab's gap, so part of an electron has probably moved between them, and the binding may depend more than usual on the cell and the functional."]}}}, "inhibitor_on_the_clean_surfaces": {"Mo(110)": {"whole_molecule": {"held_by": "10 bonds between its C and the face's Mo and 1 bond between its N and the face's Mo", "shortest_distances_Å": {"its C to the face's Mo": 2.2, "its N to the face's Mo": 2.3}, "its_most_stretched_bond": "C–C, by 5%", "bader_charge_of_the_bound_molecule_e": -0.97, "binding_energy_eV": {"r²SCAN+rVV10": -3.47, "rev-vdW-DF2": -3.16, "optB88-vdW": -2.94, "spread": "0.53 eV (15%)"}, "vibrations": "calculated", "desorption": {"log10_prefactor_per_second_at_400_C": 18.8, "log10_rate_constant_per_second": {"r²SCAN+rVV10": [-14.3, -6.9, -2.2], "rev-vdW-DF2": [-11.3, -4.6, -0.3], "optB88-vdW": [-9.2, -2.9, 1.0], "spread": [5.1, 4.0, 3.2]}}}, "fastest_reaction_by_r²SCAN+rVV10_at_400_C": {"equation": "aniline → NHPh* + H*, by N–H scission", "doubts": ["Some of these results are doubtful; see the notes after them."], "sort": "scission of its N–H bond", "lengths_at_its_top_Å": {"N–H, parting": 1.4}, "bader_charge_of_the_gas's_atoms_at_its_end_e": -1.69, "vibrations": "calculated", "log10_prefactor_per_second_at_400_C": 13.5, "notes_on_the_results": {"doubts": ["By r²SCAN+rVV10 at 400 °C its H could return within a second, so its rate holds only if that H is carried off.", "Its reaction energy is that of a lower form of the product, to which no way was calculated."]}}, "other_reactions": [{"equation": "aniline → C₆H₆N* + H*, by C–H scission"}]}, "Si₃N₄": {"cell": "1.16 nm², 105 atoms before the gas, 1×1 k-points and 510 eV", "whole_molecule": {"held_by": "1 hydrogen bond between its H and the face's N", "shortest_distances_Å": {"its H to the face's N": 2.11}, "bader_charge_of_the_bound_molecule_e": -0.02, "binding_energy_eV": {"r²SCAN+rVV10": -0.89, "rev-vdW-DF2": -0.82, "optB88-vdW": -0.97, "HSE06-D3(BJ)": -0.98, "ωB97M-V": -0.91, "spread": "0.16 eV (18%)"}, "vibrations": "calculated", "desorption": {"log10_prefactor_per_second_at_400_C": 16.9, "log10_rate_constant_per_second": {"r²SCAN+rVV10": [9.6, 11.3, 12.3], "rev-vdW-DF2": [10.3, 11.8, 12.7], "optB88-vdW": [8.8, 10.6, 11.7], "HSE06-D3(BJ)": [8.8, 10.6, 11.7], "ωB97M-V": [9.4, 11.1, 12.2], "spread": [1.5, 1.2, 1.0]}}}, "fastest_reaction_by_r²SCAN+rVV10_at_400_C": {"equation": "NH₂* + aniline → NHPh* + NH₃", "sort": "condensation of its N–H with the face's N–H group", "lengths_at_its_top_Å": {"N–H, parting": 1.7, "H–N, forming": 1.06, "Si–N, forming": 2.51}, "reaction_energy_with_the_by_product_in_the_gas_eV": {"r²SCAN+rVV10": -0.27, "rev-vdW-DF2": -0.25, "optB88-vdW": -0.33, "HSE06-D3(BJ)": -0.35, "ωB97M-V": -0.32, "spread": "0.10 eV (37%)"}, "desorption_barrier_of_the_by_product_eV": {"r²SCAN+rVV10": 0.51, "rev-vdW-DF2": 0.48, "optB88-vdW": 0.54, "HSE06-D3(BJ)": 0.51, "ωB97M-V": 0.5, "spread": "0.06 eV (12%)"}, "vibrations": "calculated and estimated", "log10_prefactor_per_second_at_400_C": 11.5}, "other_reactions": [{"equation": "aniline → NHPh* + H*, by N–H scission, opening one of the face's Si–N bonds", "notes_on_the_results": {"doubts": ["At 400 °C its product mostly falls back."]}}]}}, "inhibitor_layers": {"Mo(110)": {"form": "a layer of C₆H₆N from aniline, held by N–Mo and C–Mo bonds (aniline → C₆H₆N* + ½ H₂)", "molecules_in_the_cell": 4, "molecules_per_nm2": 2.6, "height_Å": 2.8, "bonds_to_the_face": {"N–Mo": {"for_each_molecule": 2.2, "mean_Å": 2.29}, "C–Mo": {"for_each_molecule": 9.5, "mean_Å": 2.43}}, "share_of_the_face_hidden_from_above": 0.93, "widest_opening_from_above_Å": 1.1, "widest_opening_with_one_missing_Å": 4.7, "energy_of_adding_the_first_eV": {"r²SCAN+rVV10": -3.3, "rev-vdW-DF2": -3.06, "optB88-vdW": -2.84, "spread": "0.46 eV (14%)"}, "loss_by_H₂": {"equation": "C₆H₆N* + H₂ → aniline + H*", "doubts": ["Some of these results are doubtful; see the notes after them."], "note": "In r²SCAN+rVV10 its top is crossed far faster than this, and the rate is set by the escape of what leaves.", "reaction_energy_with_the_by_product_adsorbed_eV": {"r²SCAN+rVV10": -0.27, "rev-vdW-DF2": -0.11, "optB88-vdW": -0.04, "spread": "0.23 eV (85%)"}, "reaction_energy_with_the_by_product_in_the_gas_eV": {"r²SCAN+rVV10": 2.42, "rev-vdW-DF2": 2.2, "optB88-vdW": 2.02, "spread": "0.40 eV (17%)"}, "the_same_with_the_product_settled_to_a_lower_form_which_the_rates_do_not_use_eV": {"r²SCAN+rVV10": 2.03, "rev-vdW-DF2": 1.83, "optB88-vdW": 1.66, "spread": "0.37 eV (18%)"}, "vibrations": "calculated", "notes_on_the_results": {"doubts": ["A stretch of its way has no located saddle, and a higher one may lie there.", "One of its bonds parts where no saddle was located, so its saddle is that of another stage.", "The layer is crowded, in that its weakest molecule gains 0.5 eV less than a lone one in r²SCAN+rVV10. Any one molecule's loss can relieve that, so a fast loss may only thin the layer."]}}}, "Si₃N₄": {"no_layer": "No layer was built, since by r²SCAN+rVV10 the whole molecule leaves within a second even at 100 °C, and no reaction that was found would leave a lasting product within an hour at 1 kPa and up to 400 °C."}}, "precursor_on_a_full_layer": {"Mo(110)": {"cell": "1.54 nm², with 140 atoms in the slab and its layer, 2×2 k-points and a cutoff of 570 eV", "doubts": ["Some of these results are doubtful; see the notes after them."], "whole_molecule": {"held_by": "the charge that it has traded with the surface, with hydrogen bonding of its F to an inhibitor's H", "shortest_distances_Å": {"its F to an inhibitor's H": 1.81}, "height_of_its_Mo_above_the_undisturbed_layer's_highest_heavy_atom_Å": 2.9, "bader_charge_of_the_bound_molecule_e": -0.89, "binding_energy_eV": {"r²SCAN+rVV10": -1.83, "rev-vdW-DF2": -1.45, "optB88-vdW": -1.68, "spread": "0.38 eV (21%)"}, "vibrations": "estimated", "desorption": {"log10_prefactor_per_second_at_400_C": 15.9, "log10_rate_constant_per_second": {"r²SCAN+rVV10": [-0.4, 3.3, 5.6], "rev-vdW-DF2": [3.3, 6.1, 7.9], "optB88-vdW": [1.1, 4.4, 6.5], "spread": [3.7, 2.8, 2.3]}}}, "fastest_reaction_by_r²SCAN+rVV10_at_400_C": {"equation": "[C₆H₅N]H* + MoOF₄ → [C₆H₅N]MoOF₃* + HF, where the inhibitor's group is in square brackets", "sort": "an attack at the inhibitor's own N–H", "lengths_at_its_top_Å": {"N–H, parting": 1.51, "H–F, forming": 1.01, "Mo–N, forming": 2.19}, "reaction_energy_with_the_by_product_in_the_gas_eV": {"r²SCAN+rVV10": -0.31, "rev-vdW-DF2": -0.17, "optB88-vdW": -0.28, "spread": "0.14 eV (45%)"}, "desorption_barrier_of_the_by_product_eV": {"r²SCAN+rVV10": 0.7, "rev-vdW-DF2": 0.62, "optB88-vdW": 0.68, "spread": "0.08 eV (11%)"}, "vibrations": "estimated", "log10_prefactor_per_second_at_400_C": 12.0}, "note_on_the_rates": "They take the molecule to wait as the bound ion, whose coverage isn't known. An empty site's rate, which is an upper limit, has a log10 of -1.1 at 400 °C in r²SCAN+rVV10.", "other_reactions": [{"equation": "MoOF₄ → MoOF₃* + F*", "doubts": ["Some of these results are doubtful; see the notes after them."], "r²SCAN+rVV10": {"reaction_energy_eV": -1.64}, "notes_on_the_results": {"doubts": ["At 400 °C its product mostly falls back.", "The search moved inhibitors by up to 2.4 Å across the face, and the energies include that. No barrier to those moves was calculated, so the layer may block more than this shows."]}}, {"equation": "MoOF₄ → MoF₄* + O*", "doubts": ["Some of these results are doubtful; see the notes after them."], "r²SCAN+rVV10": {"reaction_energy_eV": -1.55}, "notes_on_the_results": {"doubts": ["At 400 °C its product mostly falls back.", "Its saddle wasn't followed down to the reactants and the products."]}}], "notes_on_the_results": {"doubts": ["The bound precursor is partly or wholly an ion, with no bond to the face or the layer. Such ions repel, so this binding holds only for about one to a cell, and doesn't show that they would fill the sites. No hybrid checked that transfer of charge, which semilocal functionals tend to overstate."]}}}, "precursor_on_a_layer_with_one_molecule_missing": {"Mo(110)": {"cell": "1.54 nm², with 127 atoms in the slab and its layer, 2×2 k-points and a cutoff of 570 eV", "not_searched": ["No further reaction was searched, since in the learned potential the precursor reacts freely with the face itself."], "whole_molecule": {"held_by": "bonding of its Mo to the face's Mo, bonding of its O to the face's Mo, bonding of its F to the face's Mo and hydrogen bonding of its F to an inhibitor's H", "shortest_distances_Å": {"its O to the face's Mo": 2.08, "its Mo to the face's Mo": 2.58}, "height_of_its_Mo_above_the_undisturbed_layer's_highest_heavy_atom_Å": -0.1, "bader_charge_of_the_bound_molecule_e": -2.15, "binding_energy_eV": {"r²SCAN+rVV10": -4.89, "rev-vdW-DF2": -4.25, "optB88-vdW": -4.36, "spread": "0.64 eV (13%)"}, "vibrations": "estimated", "desorption": {"log10_prefactor_per_second_at_400_C": 17.2, "log10_rate_constant_per_second": {"r²SCAN+rVV10": [-28.8, -18.5, -12.0], "rev-vdW-DF2": [-22.7, -13.8, -8.1], "optB88-vdW": [-23.8, -14.6, -8.8], "spread": [6.1, 4.7, 3.9]}}}, "other_reactions": [{"equation": "MoOF₄ → its products* (Mo–F parted)", "doubts": ["Some of these results are doubtful; see the notes after them."], "r²SCAN+rVV10": {"reaction_energy_eV": -4.84}, "notes_on_the_results": {"doubts": ["No barrier was found.", "At 400 °C its product mostly falls back.", "That nothing hinders its way from the gas is the learned potential's finding alone."]}}]}}, "comparison": {"about": "These are calculated steps on ideal slabs, and no forecast of whether or where a film grows, even where the methods agree. A rule that we built on such steps called 22 of 50 published cases of selective deposition rightly (44%), where always saying “no selectivity” gets 25. What follows comes from the same states as the rates above. The precursor's uptake is how often an empty site gains it for at least a second. Where the bound molecule stays that long, every collision is assumed to count, less any that a calculated saddle before that state turns back. Otherwise it's the collisions times the chance of its likeliest reaction that leaves its central atom there. It has a range where a product can fall back or carry that atom off, or where the whole molecule, if it ignored its neighbours, would fill most sites but leaves within a second, as the further step that uses that state up takes a second or no time. Where r²SCAN+rVV10 has a by-product leave within that second, its calculated exit is the further step, and gives no range. By our own criterion the inhibitor stays where a lone molecule takes the layer's form within 100 s at 100 Pa, and then can't return to the gas within a second. A form that loses an H to a metal, or an acidic one to a bare metallic nitride's N or a metal's adsorbed O (whose hop to the metal is assumed), stays instead unless it's over 0.2 eV uphill in free energy, with that H adsorbed or gone as H₂ at 0.1 Pa, and always where we lack the H's energy. The layer is then taken to be complete, unless heat removes one of its molecules, or takes one over the top of a scission on a metal (other than a β hydrogen's), within a second, which may only thin it, and the precursor then has no rate. Nor has it where a form that wouldn't last crosses such a top, or loses one of two fragments other than H, sooner than it returns to the gas. Otherwise, where no form stays the surface is taken to be clean, though a few molecules may still break there, and where only another form does, whose layer wasn't calculated, the precursor has no rate. A layer is full by our own cut-off on what a further molecule gains, and a missing molecule's site is as it was before the inhibitor came. Further bonds, cross-links and reactions of a molecule's leftover ligands are left out, and only a few sorts of loss were searched. A form that has given off a by-product is assumed not to return, though on a hydroxylated oxide it might, by taking a neighbouring OH's proton.", "the_inhibitor's_fate": {"Mo(110)": {"note": "These leave out its decomposition, which has no calculated rate.", "r²SCAN+rVV10": ["stays unless it decomposes", "stays unless it decomposes", "stays unless it decomposes"], "rev-vdW-DF2": ["stays unless it decomposes", "stays unless it decomposes", "stays unless it decomposes"], "optB88-vdW": ["stays unless it decomposes", "stays unless it decomposes", "stays unless it decomposes"]}, "Si₃N₄": {"r²SCAN+rVV10": ["reacts too slowly to stay", "reacts too slowly to stay", "reacts too slowly to stay"], "rev-vdW-DF2": ["reacts too slowly to stay", "reacts too slowly to stay", "reacts too slowly to stay"], "optB88-vdW": ["reacts too slowly to stay", "reacts too slowly to stay", "reacts too slowly to stay"], "HSE06-D3(BJ)": ["reacts too slowly to stay", "reacts too slowly to stay", "reacts too slowly to stay"], "ωB97M-V": ["reacts too slowly to stay", "reacts too slowly to stay", "reacts too slowly to stay"]}}, "log10_of_the_precursor's_uptake_on_Mo(110)_over_that_on_Si₃N₄": {"without the inhibitor": {"r²SCAN+rVV10": [0.0, 0.0, 0.1], "rev-vdW-DF2": [0.0, 0.1, 0.2], "optB88-vdW": [0.0, 0.0, 0.0], "spread": [0.0, 0.1, 0.2]}}, "at_400_C": {"the inhibitor": "By r²SCAN+rVV10, on Mo(110) the inhibitor stays unless it decomposes, and on Si₃N₄ it reacts too slowly to stay. On Mo(110) no rate is given for the layer's loss by heat. The film's own surface is like Mo(110), so in this model further doses of the inhibitor would fare on the film as they do there.", "without the inhibitor": "By r²SCAN+rVV10, on Mo(110) the precursor is taken up by reacting (MoOF₄ → MoOF₃* + F*), at about 10^4 s⁻¹. On Mo(110) DFT didn't search for a barrier on the way to that path's start, so the rate may be too high. On Si₃N₄ the precursor is taken up by reacting (N–H* + MoOF₄ → N–MoOF₃* + HF), at about 10^4 s⁻¹. Its calculated uptake is within tenfold on the two by all 3 methods. It's over 1 s⁻¹ on both by all 3 methods."}}, "run_times": {"about": "Measured hours of all the calculations that this pair draws on, most of which other records share. A card is a GPU.", "programs": ["dft", "dft", "PET-MAD-S 1.6.0", "simple-dftd3 1.7"], "r²SCAN+rVV10": {"core_hours": 1155.75, "card_hours": 0.94}, "rev-vdW-DF2": {"core_hours": 159.73}, "optB88-vdW": {"core_hours": 156.22}, "HSE06-D3(BJ)": {"core_hours": 7.08, "card_hours": 0.1}, "ωB97M-V": {"core_hours": 0.26, "card_hours": 0.09}, "searches, and other runs": {"core_hours": 429.79, "card_hours": 0.27}}}